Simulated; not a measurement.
{"formula": "BaLaAgSe2S", "space_group": "Cmcm", "property": "point defect", "of": {"defect": "F on Se's site"}, "method": {"name": "r²SCAN+rVV10 supercell at one k-point, searched from several starting structures in PBEsol, corrected for its size, and set against HSE06's band edges", "program": "VASP 6.6.1, with our DFT code for the band edges and the permittivity, and pydefect 0.10.1 for the correction"}, "notes": ["Charges from +1 to −1 were calculated, in a supercell of 48 atoms whose images lie 9.6 Å apart. There, at one mean-value k-point, away from Γ, VASP relaxed twelve defect structures with PBEsol, and then, with r²SCAN+rVV10, the best at each charge that the defect held. A relaxation stops, often at its first step in the second functional, once it is predicted to gain under 4 meV more in the first or 8 meV in the second, and that gain is counted. One that runs out of steps may have up to 50 meV left. The size correction (after Kumagai and Oba) uses a static permittivity of 12.4 to 15.5 by axis.", "F₂ is taken as no richer than at 1000 K and 1 bar, and all else is at 0 K.", "Only the nearest neighbours are listed, so longer bonds may be left out.", "The remaining notes are on the crystal's structure and ground state.", "r²SCAN+rVV10 puts Cu's and Ag's filled d levels too high, so such a compound's gap is typically 0.6 to 1.1 eV too narrow, and can close."], "caution": "Some of these results are doubtful; see the notes after them.", "structure": {"cell": {"a": 4.343, "b": 14.02, "c": 10.804}, "sites": [["Ag", "4c", 0, 0.4732, 0.25], ["Ba", "4c", 0, 0.7399, 0.25], ["La", "4a", 0, 0, 0], ["Se", "8f", 0, 0.3567, 0.0588], ["S", "4c", 0, 0.0755, 0.25]], "relaxed_in": "r²SCAN+rVV10", "starting_structure": "a calculated one from the Open Quantum Materials Database"}, "values": {"host_band_gap_eV": 2.31, "stable_charges": [1, -1], "further_charges_may_be_stable": true, "transition_levels": [{"charges": "+1/-1", "above_valence_band_eV": 2.13, "below_conduction_band_eV": 0.18}], "formation_energy_with_fermi_level_at_valence_band_top_eV": {"+1": 0.51, "0": 2.65, "-1": 4.76}, "formation_energy_with_fermi_level_in_mid_gap_eV": 1.66, "growth_for_these_energies": {"favours_the_defect": "most", "chemical_potentials_from_elements_at_0_K_eV": {"F": -4.42, "Se": -0.57}, "in_equilibrium_with": ["elemental Ag", "solid BaSe from the Materials Project", "solid LaSF from the Materials Project"]}, "capture_of_a_carrier": {"charge_before": -1, "captures": "hole", "zero_phonon_line_eV": 2.11, "relaxation_energy_eV": 0.61, "mean_phonon_energy_meV": 20, "huang_rhys_factor": 30.2, "classical_barrier_to_nonradiative_capture_eV": 0.91, "emission_peak_if_radiative_eV": 1.49, "emission_width_at_300_K_eV": 0.43}}, "ground_state": {"method": "r²SCAN+rVV10", "program": "our DFT code", "energy_above_hull_meV_per_atom": 0, "magnetic_order": "none"}, "notes_on_the_results": {"notes": ["Aligned by the mean electrostatic potential, HSE06's valence-band top lies 0.33 eV below r²SCAN+rVV10's, and its conduction-band bottom 0.12 eV above r²SCAN+rVV10's, whose gap is 1.86 eV with the supercell's settings. Unless it is said below, a deep level stays put while those edges move, so its depth changes by that edge's shift.", "The level (+1/−1) takes more than one electron at once, but there the charge 0 lies 0.02 eV higher, so near that a negative U isn't shown.", "At a charge of +1, it has 2 La at 2.43 Å and 1 Ag at 2.68 Å, where Se had 1 Ag at 2.63 Å, 2 La at 3.03 Å and 3 Ba at 3.41 to 3.60 Å (of which 3 Ba are now 3.96 to 4.14 Å away), and lies 0.9 Å off the site. At a charge of −1, it has 2 La at 2.47 Å, 1 Ba at 2.70 Å and 1 Ag at 2.85 Å, where Se had 1 Ag at 2.63 Å, 2 La at 3.03 Å and 3 Ba at 3.41 to 3.60 Å (of which 1 Ag is now 3.20 Å away and 2 Ba are now 4.63 Å away), and lies 1.4 Å off the site.", "At a charge of −1 the defect can capture a hole from the valence-band top, which frees 2.11 eV. The atoms then move, by 4.9 amu^½ Å in mass-weighted distance, and give 0.61 eV to phonons, so the emission peaks at 1.49 eV. Of that relaxation, 0.16 eV is the correction for the cell's size, mostly for the ions' polarisation beyond it. The motion and its forces are only those within the cell. By the forces that set off that motion, the phonons' mean energy is 20 meV, and so the Huang–Rhys factor is 30. That makes the band 0.26 eV wide at half its height in the cold, and 0.43 eV at 300 K. The two states' parabolas cross 0.91 eV up, which is the classical barrier to capture without light. Any error in HSE06's gap passes into these energies. This capture is at the level (0/−1), 2.11 eV above the valence-band top and 0.20 eV below the conduction-band bottom. That isn't among the levels above, since the state at a charge of 0 misses being stable by 0.02 eV where it comes nearest. In that state, with one unpaired electron and 57% of the atoms' spin on one Ag and two La, it has 2 La at 2.47 Å, 1 Ba at 2.86 Å and 1 Ag at 2.99 Å, where Se had 1 Ag at 2.63 Å, 2 La at 3.03 Å and 3 Ba at 3.41 to 3.60 Å (of which 1 Ag is now 3.25 Å away and 2 Ba are now 4.51 Å away), and lies 1.2 Å off the site. Stiff modes rule the phonons' mean energy, so the Huang–Rhys factor is a lower bound. In our tests in GaN, this method's emission peaks were 0.15 to 0.9 eV too low.", "Much of the conduction-band bottom lies on La, whose 4f levels r²SCAN+rVV10 misplaces, so the defect's levels are less sure than usual."], "on_the_method": {"known_error": "Twenty donors' levels were 0.15 eV from measured ones on average, but the seven deeper than 0.1 eV were 0.4 off and the worst 1.4; formation energies were 0.5 eV off for Schottky and Frenkel pairs, nearly all in halides, and a like calculation of neutral oxygen vacancies was 0.8 eV off."}}, "run_times": {"this_property": ["Our DFT code, r²SCAN single point, 2 runs (12 atoms): 12 s (48 k-points) and 18 s (144 k-points) on 4 vCPUs (AMD EPYC).", "Our DFT code, r²SCAN single point with band energies (12 atoms, 48 k-points, bands at 52 k-points): 10 s on 16 vCPUs (AMD EPYC).", "Our DFT code, r²SCAN single point with band energies, 2 runs (12 atoms, 48 k-points): 13 s (bands at 16 k-points) and 14 s (bands at 8 k-points) on 4 vCPUs (AMD EPYC).", "Our DFT code, HSE06 single point with band energies (12 atoms, 48 k-points, bands at 2 k-points): 4.6 min on 16 vCPUs (Intel Xeon).", "Our DFT code, r²SCAN single point with band energies (12 atoms, 81 k-points, bands at 4 k-points): 21 s on 4 vCPUs (Intel Xeon).", "Our DFT code, r²SCAN DFPT Γ-point phonons, permittivity and Born charges with their ground state (12 atoms, 48 k-points, further k-points of its own for the field's response): 55 s on 16 vCPUs (AMD EPYC).", "pydefect, finite-size charge corrections, 12 runs: 2 to 3 s each on 4 vCPUs (AMD EPYC), summing to 26 s.", "Its runs, timed or not, include those on the perfect crystal, and any on an element, but not those behind its hull of competing phases."]}}